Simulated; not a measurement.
{"formula": "SrLuCuS3", "space_group": "Cmcm", "property": "phonon spectrum", "method": {"name": "harmonic phonons by finite displacements in r²SCAN", "program": "Our DFT code for the forces and phonopy 4.13 for the interpolation, with our own scripts for the force constants and sums", "known_error": "In our tests of r²SCAN, 11 of 136 crystals with a measured structure had an imaginary mode, and in 7 crystals whose lowest mode was at 20i to 73i cm⁻¹, VASP's lay within 9 cm⁻¹ of it."}, "notes": ["The force constants are from frozen waves at 6 distinct wavevectors, on a superlattice that is at least 7 Å across.", "The LO–TO splitting is from Born charges and ε∞ found by perturbation theory in our DFT code with r²SCAN.", "The zone's boundary is listed only where a wave doubles the cell.", "The dispersion's lines are in the reciprocal axes of the conventional cell, and run from Γ up to the wave that doubles the primitive cell. A point with * is interpolated, which is least sure for the lowest branches, and can make a real mode imaginary. At ζ = 0 the longitudinal modes have their shift for that direction. On a superlattice under 10 Å across, a low mode with * can be off by half or more, as one was in our test of HfVGe.", "A negative frequency is an imaginary one.", "Wavevectors q are in the reciprocal axes of the conventional cell. After ≡ comes the shortest equivalent one.", "The remaining notes are on the crystal's structure and ground state.", "r²SCAN puts Cu's and Ag's filled d levels too high, so such a compound's gap is typically 0.6 to 1.1 eV too narrow, and can close."], "caution": "Some of these results are doubtful; see the notes after them.", "values": {"has_imaginary_modes": true, "most_imaginary_frequency_cm-1": -12, "most_imaginary_at": "q = (1, 0, 0) ≡ (0, 1, 0)", "highest_frequency_cm-1": 308, "optical_frequencies_at_gamma_cm-1": [55, 65, 75, 80, 83, 84, 100, 104, 104, 107, 113, 114, 127, 128, 137, 187, 191, 200, 217, 219, 235, 236, 236, 242, 251, 254, 271, 271, 279, 280, 284, 305, 308], "frequencies_at_zone_boundary_cm-1": {"q = (1, 0, 0) ≡ (0, 1, 0)": [-12, 51, 53, 66, 68, 77, 79, 82, 84, 91, 98, 102, 107, 111, 114, 122, 138, 151, 191, 193, 202, 212, 214, 233, 238, 240, 244, 252, 256, 259, 286, 288, 293, 294, 306, 307], "q = (0, 0, 1/2)": [27, 27, 41, 41, 70, 70, 82, 82, 94, 94, 104, 104, 107, 107, 124, 124, 132, 132, 189, 189, 218, 218, 227, 227, 253, 253, 253, 253, 256, 256, 280, 280, 294, 294, 307, 307], "q = (1, 0, 1/2) ≡ (0, 1, 1/2)": [46, 46, 60, 60, 75, 75, 80, 80, 93, 93, 100, 100, 102, 102, 113, 113, 142, 142, 192, 192, 213, 213, 225, 225, 240, 240, 252, 252, 254, 254, 287, 287, 293, 293, 307, 307], "q = (1/2, 1/2, 0)": [60, 61, 74, 78, 85, 90, 94, 102, 103, 105, 106, 110, 114, 114, 123, 124, 152, 165, 214, 218, 225, 233, 235, 245, 246, 250, 252, 257, 265, 267, 270, 275, 285, 297, 303, 304], "q = (1/2, 1/2, 1/2)": [61, 61, 80, 80, 91, 91, 98, 98, 104, 104, 105, 105, 113, 113, 122, 122, 159, 159, 215, 215, 228, 228, 240, 240, 249, 249, 262, 262, 264, 264, 269, 269, 295, 295, 301, 301]}, "dispersion_cm-1": {"(ζ, 0, 0)": {"ζ = 0": [0, 0, 0, 55, 65, 75, 80, 83, 85, 100, 104, 105, 107, 113, 114, 127, 128, 137, 187, 200, 217, 219, 235, 236, 236, 242, 248, 251, 271, 271, 279, 280, 284, 290, 305, 308], "ζ = 1/2*": [60, 62, 74, 78, 85, 93, 93, 101, 102, 104, 106, 109, 112, 118, 121, 123, 159, 160, 214, 219, 225, 233, 236, 242, 245, 253, 253, 255, 266, 268, 269, 272, 287, 298, 303, 304], "ζ = 1": [-12, 51, 53, 66, 68, 77, 79, 82, 84, 91, 98, 102, 107, 111, 114, 122, 138, 151, 191, 193, 202, 212, 214, 233, 238, 240, 244, 252, 256, 259, 286, 288, 293, 294, 306, 307]}, "(0, ζ, 0)": {"ζ = 0": [0, 0, 0, 55, 65, 75, 80, 83, 84, 100, 104, 104, 108, 113, 114, 127, 128, 157, 187, 191, 200, 217, 219, 235, 236, 242, 251, 254, 271, 271, 279, 280, 284, 298, 305, 308], "ζ = 1/2*": [10, 36, 51, 53, 66, 71, 77, 79, 83, 101, 104, 104, 108, 113, 114, 117, 143, 150, 190, 191, 201, 214, 217, 233, 239, 240, 252, 252, 255, 267, 282, 288, 289, 295, 306, 307], "ζ = 1": [-12, 51, 53, 66, 68, 77, 79, 82, 84, 91, 98, 102, 107, 111, 114, 122, 138, 151, 191, 193, 202, 212, 214, 233, 238, 240, 244, 252, 256, 259, 286, 288, 293, 294, 306, 307]}, "(0, 0, ζ)": {"ζ = 0": [0, 0, 0, 59, 65, 75, 80, 83, 84, 104, 104, 104, 107, 114, 122, 127, 128, 137, 187, 191, 217, 219, 229, 235, 236, 242, 251, 254, 271, 271, 271, 280, 284, 300, 305, 308], "ζ = 1/4*": [10, 22, 36, 51, 57, 78, 81, 84, 85, 104, 104, 105, 107, 108, 122, 126, 129, 135, 188, 190, 217, 219, 228, 230, 243, 246, 251, 254, 263, 265, 277, 281, 288, 299, 305, 308], "ζ = 1/2": [27, 27, 41, 41, 70, 70, 82, 82, 94, 94, 104, 104, 107, 107, 124, 124, 132, 132, 189, 189, 218, 218, 227, 227, 253, 253, 253, 253, 256, 256, 280, 280, 294, 294, 307, 307]}}, "density_of_states": {"bin_width_cm-1": 20, "percent_of_modes": [0, 1, 4, 8, 11, 17, 6, 3, 0, 1, 6, 9, 12, 8, 10, 4], "percent_imaginary": "<0.1"}, "mean_frequency_cm-1": null, "zero_point_energy_meV_per_atom": null, "vibrational_entropy_J_per_K_mol_atoms": null, "isochoric_heat_capacity_J_per_K_mol_atoms": null}, "structure": {"cell": {"a": 3.889, "b": 12.977, "c": 10.01}, "sites": [["Sr", "4c", 0, 0.2518, 0.25], ["Lu", "4a", 0, 0, 0], ["Cu", "4c", 0, 0.5283, 0.25], ["S", "4c", 0, 0.9256, 0.25], ["S", "8f", 0, 0.3653, 0.5648]], "relaxed_in": "r²SCAN", "starting_structure": "a measured one from the Crystallography Open Database"}, "ground_state": {"method": "r²SCAN", "program": "our DFT code", "energy_above_hull_meV_per_atom": 0, "magnetic_order": "none"}, "notes_on_the_results": {"notes": ["There are imaginary modes at 1 of the 6 wavevectors that were calculated. The lowest calculated mode is 12i cm⁻¹ at the zone-boundary point q = (1, 0, 0) ≡ (0, 1, 0). It has 41% of its kinetic energy on Lu, 29% on Sr and 21% on S, and moves the atoms mostly along c. Sr moves furthest. So the crystal would probably distort at 0 K, unless zero-point motion prevents it. Heat can make such a structure stable, which harmonic phonons can't show.", "The optical frequencies at Γ are without the shift of the longitudinal modes, which takes none above the highest.", "The sums over the modes don't count as values, since they need every mode to be real. With every imaginary mode taken as a real one of the same size, the sums over the zone give a mean frequency of 176 cm⁻¹, a zero-point energy of 32.7 meV per atom, and at 298 K an entropy of 33.4 and a heat capacity of 23.2 J/(K·mol of atoms). The lowest gap in the spectrum runs from 165 to 187 cm⁻¹.", "The remaining notes are on the crystal's structure and ground state.", "An estimate puts this formula's other structure higher. It rests on a stored DFT result in our DFT code's r²SCAN+rVV10, shifted by a fit to the scale of our DFT code's r²SCAN. Only the shift depends on a structure that a learned potential relaxed."]}, "run_times": {"this_property": ["Our DFT code, r²SCAN single point, 15 runs (12 atoms, 96 k-points): 19 to 39 s each on 4 vCPUs (AMD EPYC), summing to 8.2 min.", "Our DFT code, r²SCAN single point, 41 runs (24 atoms, 48 k-points): 21 to 37 s each on 16 vCPUs (AMD EPYC), summing to 20 min.", "Our DFT code, r²SCAN DFPT permittivity and Born charges with their ground state (12 atoms, 81 k-points, further k-points of its own for the field's response): 80 s on 4 vCPUs (Intel Xeon 6975P-C).", "phonopy, phonon spectrum and thermal properties from given force constants (12 atoms): 3 s on 4 vCPUs (AMD EPYC).", "phonopy, phonon density of states from given force constants (12 atoms): 3 s on 4 vCPUs (AMD EPYC).", "phonopy, phonon dispersion from given force constants (12 atoms): 2 s on 4 vCPUs (AMD EPYC).", "Together these used 5.9 vCPU-hours."]}}